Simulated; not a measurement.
{"material": "amorphous As₄₂Se₅₈", "family": "infrared chalcogenide glasses", "design": {"base": "As", "second": "Se", "second_percent": 58, "third": null, "third_percent": 0, "fourth": null, "fourth_percent": 0}, "nominal_atomic_percent": {"As": 42.0, "Se": 58.0}, "method": "A learned potential (a NEP) cooled 6 melts of about 100 atoms (starting temperature 1200 K) at 0.7 K/ps, under 0.3 GPa, and another, PET-MAD, annealed them. r²SCAN+rVV10 then relaxed each glass's atoms and volume at 0 K. The melts were cooled under a load, which was chosen to bring six trial glasses near their measured densities. So fast a quench leaves more disorder than a real glass has, and the composition may really crystallise or unmix. VASP then calculated the cells in r²SCAN+rVV10 at one k-point, without spin. A cell counts as relaxed if no force is over 0.15 eV/Å. A learned potential proposes how the ions follow a strain or a field, and directions in which it slides are pinned. That can leave one cell's modulus a fifth too high. The moduli are Voigt's averages, an upper bound. Neighbours are counted within 0.4 Å of the sum of their covalent radii but not across four-membered rings, and their means are over the atoms. The mean bond length averages each kind of bond's median. The formation energy is from the elements' crystals and molecules, whose runs had their own cutoff and k-meshes, with no correction. The electrons' responses are plain r²SCAN's. The spectrum is of independent electrons on a finer mesh, with the empty bands raised by HSE06's shift. Tauc's line is fitted where α is 100,000 to 400,000 per cm. The index is at 1550 nm, from that spectrum alone. The index leaves out the defects' absorption, below the Tauc gap or under 0.25 eV in r²SCAN. A nearly gapless cell's index can be a fifth from the others'.", "check_against_measurements": {"summary": "Against measurements on chalcogenide films and glasses, this method's mean error, and its root-mean-square error in a change, were: density 3% low and 4% (32 cases, and 1 with no value); Young's modulus 14% low and 20% (32 cases); index 7% high and 11% (18 cases); dielectric constant κ 4% high and 24% (8 cases, and 2 with no value); Tauc gap 22% low and 29% (27 cases). Over amorphous materials of all sorts, they were 1% high and 2% for 50 bond lengths, and 1% high and 13% for 53 coordination numbers. Between like materials the Tauc gap did no better than predicting no change. There were too few cases to judge dielectric constant κ. No formation energy or thermal conductivity was compared.", "properties": {"density": {"bar": "met", "least_change_taken_as_resolved": "10%"}, "Young's modulus": {"bar": "missed, with an error in a change of 20%, against a bar of 13% and 44% for predicting no change", "least_change_taken_as_resolved": "22%"}, "refractive index": {"bar": "missed, with an error in a change of 11%, against a bar of 3.5% and 22% for predicting no change", "least_change_taken_as_resolved": "13%"}, "mean bond length": {"bar": "missed, with an error in a change of 2.7% among films, against a bar of 2% and 22% for predicting no change", "least_change_taken_as_resolved": "4%"}, "mean coordination number": {"bar": "missed, with an error in a change of 13% (15% among films), against a bar of 10% and 69% for predicting no change", "least_change_taken_as_resolved": "17%"}}, "failed": {"Tauc gap, between like materials": "an error in a change of 29%, against a bar of 9% and 24% for predicting no change"}}, "remarks": ["Tauc's line is fitted to the cells' mean r²SCAN spectrum of independent electrons, raised by that much, where α is 100,000 to 400,000 cm⁻¹."], "density_g_per_cm3": {"mean": 4.447, "standard_error": 0.022, "cells": 6}, "youngs_modulus_gpa": {"mean": 15.371, "standard_error": 0.726, "cells": 6}, "refractive_index": {"mean": 2.842, "standard_error": 0.032, "cells": 4}, "static_dielectric_constant": {"mean": 10.593, "standard_error": 0.854, "cells": 3}, "tauc_gap_ev": {"mean": 1.601, "standard_error": 0.015, "cells": 4}, "mean_coordination": {"mean": 2.42, "standard_error": 0.0, "cells": 6}, "mean_bond_length_angstrom": {"mean": 2.43, "standard_error": 0.001, "cells": 6}, "formation_energy_ev_per_atom": {"mean": -0.04, "standard_error": 0.002, "cells": 6}, "reuss_lower_bound_on_youngs_modulus_gpa": 13.147, "neighbours": {"As": {"As": {"number": 0.325, "median_distance_angstrom": 2.519}, "Se": {"number": 2.675, "median_distance_angstrom": 2.425}}, "Se": {"As": {"number": 1.937, "median_distance_angstrom": 2.425}, "Se": {"number": 0.063, "median_distance_angstrom": 2.358}}}, "spectrum": {"note": "Near and below the gap it includes the defect states that so fast a quench leaves.", "photon_energy_ev": [0.6, 1.1, 1.6, 2.1, 2.6, 3.1, 3.6, 4.1, 4.6], "epsilon_2": [0.019, 0.29, 0.244, 1.809, 5.352, 8.012, 9.417, 10.029, 10.118]}, "notes_on_the_results": {"remarks": ["Cell 3 gave no response to a field. The electrons didn't reach self-consistency.", "HSE06's highest filled and lowest empty levels at Γ, which may be a defect's, lie 1.96, 0.80, 1.73, 1.83 eV apart in the cells. It puts the six levels on each side of the gap 0.50 eV further apart, on average, than r²SCAN does.", "The cells' own indices are 2.807, 2.933, 2.830, 2.793, and those cells' mean density is 4.434 g/cm³."]}, "run_times": ["melt and quench on a learned NEP in LAMMPS, and an anneal on PET-MAD-S 1.6, 6 runs (100 atoms): 888 to 1,124 s each on 4 vCPUs (AMD EPYC).", "r²SCAN+rVV10 relaxation in VASP, 6 runs (100 atoms): 421 to 1,411 s each on 16 vCPUs (AMD EPYC, Intel Xeon).", "r²SCAN response to a field in VASP, 3 runs (100 atoms): 1,342 to 3,246 s each on 16 vCPUs (AMD EPYC).", "r²SCAN+rVV10 force constants in VASP, 3 runs (100 atoms): 529 to 800 s each on 16 vCPUs (AMD EPYC).", "r²SCAN+rVV10 elastic constants in VASP, 6 runs (100 atoms): 658 to 984 s each on 16 vCPUs (AMD EPYC, Intel Xeon).", "HSE06 levels in VASP, 4 runs (100 atoms): 150 to 220 s each on 16 vCPUs (AMD EPYC).", "r²SCAN optical spectrum in VASP, 4 runs (100 atoms): 362 to 926 s each on 16 vCPUs (AMD EPYC, Intel Xeon).", "r²SCAN response to a field in VASP, with no result: 5,145 s on 16 vCPUs (AMD EPYC)."]}